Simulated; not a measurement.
{"formula": "CoSi4", "space_group": "I4/mmm", "property": "electric field gradients and quadrupole couplings", "method": {"name": "r²SCAN", "program": "dft", "known_error": "In our tests on 74 crystals, 83 quadrupole couplings of various elements lay typically 10% from the measured ones, and within 25% four times in five, though small ones can be far off."}, "notes": ["The gradients are for atoms at rest. Vzz is the tensor's principal value of largest size. A coupling is the size of eQVzz/h, for the isotope's tabulated quadrupole moment Q (Stone, IAEA, INDC(NDS)-0833, 2021).", "The remaining notes are on the crystal's structure and ground state.", "r²SCAN puts the magnetic metals Cr, Fe and Co too low in energy beside many of their compounds, so one that has been made can seem unstable, most of all where that element is among its competing phases."], "caution": "Some of these results are doubtful; see the notes after them.", "structure": {"cell": {"a": 3.72, "c": 10.063}, "sites": [["Co", "2a", 0, 0, 0], ["Si", "8g", 0, 0.5, 0.1331]], "relaxed_in": "r²SCAN", "starting_structure": "a calculated one from the Open Quantum Materials Database"}, "values": {"sites": {"Co": {"Vzz_1e21_V_per_m2": 2.46, "asymmetry": 0.0, "Vzz_axis": "along c", "isotope": "59Co", "quadrupole_coupling_size_MHz": 25.0, "highest_NQR_line_MHz": 5.35}, "Si": {"Vzz_1e21_V_per_m2": 3.59, "asymmetry": 0.06}}}, "ground_state": {"method": "r²SCAN", "program": "dft", "energy_above_hull_meV_per_atom": 130, "magnetic_order": "none"}, "notes_on_the_results": {"notes": ["By Löwdin's projections, Co's d orbitals hold 8.09 electrons, and dxy + dx²−y² − (dxz + dyz)/2 − dz² is +0.07, with z along the axis of Vzz. These counts move charge from anions to cations, so they compare only between sites with like neighbours, and to about 0.03 electron. A positive imbalance makes Vzz more positive, but uneven p orbitals, which aren't counted, often outweigh it.", "At Si, a coarser mesh of k-points may change the gradient by up to a quarter, or by 0.04 × 10²¹ V/m² where it is small."]}, "run_times": {"this_property": ["r²SCAN single point with electric field gradients (5 atoms, 6,561 k-points): 5 s on 16 vCPUs (AMD EPYC).", "r²SCAN single point with electric field gradients (5 atoms, 3,087 k-points): 11 s on 4 vCPUs (AMD EPYC).", "r²SCAN single point (5 atoms, 1,600 k-points): 8 s on 4 vCPUs (AMD EPYC).", "Together these used 2.6 vCPU-minutes."]}}